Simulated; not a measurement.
{"material": "amorphous SiO₂/largely crystalline HfO₂ with an oxide layer of 75% Ti and 25% Ga", "family": "dipole layers between amorphous silica and largely crystalline hafnia", "design": {"dopant": "Ga", "codopant": "Ti", "share": 75}, "added_cations_1e14_per_cm2": {"Ga": 1.81, "Ti": 5.44}, "method": "Learned potentials made this structure. NEP89 quenched the two films, and PET-MAD relaxed them, and then, with every mass set to 25 u, melted the middle of the stack at 5000 K, held it at 3200 K for 4.5 ps, cooled it to 1400 K in 9 ps and then to 100 K, and relaxed it. r²SCAN at 500 eV (PAW, Γ point, dipole correction) then relaxed it for up to 12 steps, towards 0.12 eV/Å. Atoms tagged 0 stayed where the potentials put them, and those tagged 2 moved as one body. The undoped stacks' and crystalline oxides' values were calculated beforehand in the DFT code, with the same PAW files. A threshold shift is the vacuum step of a blank, which is the same stack with a layer of HfO₂, less this stack's.", "check_against_measurements": "This method missed its check: for six elements, differences between mean shifts were 0.32 V off, where 0.25 was allowed and predicting no change gives 0.44. That supports a large change's direction, and not its size. The other quantities are unchecked. No measured shift was compared for Ga. Measured with Ti alone, in other stacks: about +0.25 V for 1 nm of its oxide (Maeng et al., Applied Physics Letters 96, 082905, 2010).", "limits": "There is no silicon channel, gate metal or fixed charge, and the layer was put at the interface by hand. The potentials have no explicit long-range electrostatics. PET-MAD's energies favour large dipoles more than r²SCAN's do, so it probably exaggerates differences between layers. The slab's free faces can set its gap. The melt's height is fixed by an assumed volume for each oxide, which the added thickness mostly repeats.", "note": "This is one small glass. Its step scatters from glass to glass by 0.6 to 1.2 V, depending on the layer, so only the mean of many is a prediction. A state's shares are as the DFT code divides it among the atoms, and another division would give other shares.", "zero_of_the_shifts": "The blank only adds HfO₂ to HfO₂, which should shift nothing, yet its vacuum step lies 0.26 ± 0.05 V from that of the stack with no layer, for an unknown cause. So the zero of these shifts is unsure by about that much, and those from the blank were mostly more negative than the measured ones.", "threshold_shift_of_all_cells_V": {"mean": 0.003, "standard_error": 0.065, "cells": 126, "mean_from_the_stack_with_no_layer": 0.259}, "r2SCAN": {"vacuum_step_hafnia_less_silica_eV": -1.592, "slab_gap_eV": 3.803, "highest_filled_state_shares": {"O": 0.95, "Si": 0.0, "Hf": 0.04, "Ti": 0.0, "Ga": 0.0}, "lowest_empty_state_shares": {"O": 0.21, "Si": 0.01, "Hf": 0.02, "Ti": 0.75, "Ga": 0.0}, "threshold_shift_V": -0.035, "largest_force_left_eV_per_angstrom": 1.541, "dopants": {"Ga": {"effective_coordination_number": 3.96, "oxygen_bond_angstrom": 1.887, "share_of_its_oxygens_on_Si": 0.86, "share_of_its_oxygens_on_Hf": 0.0}, "Ti": {"effective_coordination_number": 4.26, "oxygen_bond_angstrom": 1.857, "share_of_its_oxygens_on_Si": 0.43, "share_of_its_oxygens_on_Hf": 0.38}}, "Si_O_Si_bridges": 40, "oxygens_on_one_Si": 16, "O_O_bonds": 0}, "structure_from_the_learned_potentials": {"cell_angstrom": [10.5, 10.5, 29.0], "elements": "O O O Si O Si Si Si O O O O O O Si O Si Si O O O O O O Si O Si O O Si Si Si O Si O O O Si Si O O O O O O O O Si O O O Si O Si O O O O O O Si O Si O Si O Si O Si O Si O O O O O O O Hf O O O O O O Hf Hf Hf O Hf O Hf O O Hf O O O O O O O O O O Hf O O Hf O O O O Hf O Hf Hf O O O O Hf O Hf O O Hf O O O Hf Hf O O Hf Hf Hf Hf O Hf Hf O O Hf Ti O Ga O Ga O O Ti O Ti Ti O Ti O O O O Ti O O O O O", "tags": "10100011111111100111100011000101010111110011101110101110000000100111000011211211212212221111122212121121122211221111222221211221111121222221222111111111111111111111111", "positions_angstrom": [[3.978, 7.116, 13.382], [4.009, 0.845, 5.858], [2.75, 0.974, 10.347], [4.506, 9.771, 5.973], [3.148, 3.468, 6.326], [2.521, 4.906, 6.922], [4.207, 3.796, 8.917], [9.58, 2.886, 9.285], [6.413, 0.049, 13.64], [9.971, 7.699, 16.2], [9.604, 2.299, 13.466], [10.041, 9.99, 14.722], [4.568, 6.162, 11.029], [3.109, 4.752, 12.826], [5.871, 1.417, 12.985], [4.399, 2.02, 8.218], [7.486, 9.611, 6.165], [4.114, 0.118, 10.809], [1.24, 0.233, 12.799], [3.453, 9.512, 11.796], [7.83, 8.733, 15.063], [7.993, 0.663, 6.023], [10.472, 0.589, 6.408], [8.596, 8.468, 5.75], [6.563, 9.016, 14.123], [7.188, 6.104, 10.7], [9.773, 7.464, 6.306], [3.448, 8.718, 5.262], [9.188, 4.302, 8.436], [2.234, 9.45, 12.88], [3.411, 1.947, 6.921], [4.331, 5.789, 12.586], [0.634, 7.739, 5.417], [2.008, 2.438, 10.469], [2.069, 1.305, 7.579], [1.395, 8.092, 12.629], [0.68, 4.513, 14.042], [9.227, 9.075, 15.759], [1.526, 4.483, 12.63], [8.985, 2.76, 10.788], [2.666, 6.396, 6.214], [0.243, 10.16, 8.804], [8.679, 8.882, 9.88], [3.24, 3.457, 10.149], [1.441, 3.016, 11.9], [9.349, 5.873, 6.234], [5.276, 9.885, 9.864], [0.455, 7.232, 11.674], [0.602, 7.87, 10.202], [8.902, 1.745, 8.302], [4.961, 1.182, 11.69], [9.834, 4.478, 6.947], [5.593, 4.593, 9.224], [8.665, 1.873, 12.121], [0.702, 2.642, 9.479], [1.863, 9.152, 7.102], [10.144, 7.732, 7.883], [6.03, 9.548, 5.392], [9.42, 3.087, 6.142], [0.948, 4.583, 7.096], [9.185, 1.55, 6.702], [3.348, 5.159, 8.279], [5.776, 6.11, 9.932], [7.209, 9.273, 7.728], [2.166, 7.961, 5.988], [8.828, 0.299, 11.965], [10.123, 8.688, 9.196], [7.159, 2.302, 12.519], [1.078, 0.036, 7.464], [4.611, 9.432, 7.571], [5.838, 8.989, 8.526], [5.655, 7.423, 8.914], [0.787, 2.701, 18.148], [0.802, 6.058, 17.94], [1.751, 4.306, 23.685], [5.889, 2.456, 18.138], [8.452, 7.996, 19.585], [4.19, 0.797, 23.735], [9.998, 0.866, 18.147], [8.401, 4.282, 19.873], [1.786, 2.56, 21.729], [5.71, 5.177, 13.252], [1.75, 0.806, 23.682], [7.003, 7.801, 23.686], [0.693, 0.888, 19.989], [5.628, 4.3, 22.212], [0.379, 4.303, 22.21], [8.296, 6.049, 23.31], [0.655, 4.343, 20.07], [7.344, 2.529, 19.594], [5.974, 9.636, 18.092], [1.933, 6.033, 19.631], [5.758, 6.058, 18.212], [4.193, 4.299, 23.736], [5.627, 0.798, 22.213], [9.44, 0.802, 23.738], [9.39, 7.491, 12.155], [1.788, 9.551, 21.728], [7.003, 8.234, 12.677], [9.443, 4.301, 23.736], [0.662, 9.542, 18.234], [0.674, 7.72, 20.048], [9.759, 2.554, 21.92], [1.921, 6.793, 15.073], [8.702, 6.048, 18.165], [8.294, 9.549, 23.311], [9.764, 9.554, 21.922], [4.511, 2.549, 21.922], [7.256, 9.568, 19.654], [3.168, 4.395, 19.267], [7.038, 6.052, 21.727], [9.762, 6.052, 21.917], [3.194, 7.627, 19.577], [4.845, 4.217, 18.094], [5.937, 7.829, 20.085], [9.781, 4.313, 18.327], [8.293, 2.551, 23.313], [4.512, 9.548, 21.92], [7.039, 9.546, 21.729], [7.002, 4.303, 23.683], [1.752, 7.8, 23.679], [4.654, 0.755, 18.502], [1.788, 6.048, 21.724], [9.969, 7.765, 18.213], [9.827, 4.529, 16.199], [4.513, 6.049, 21.92], [0.376, 0.805, 22.212], [5.922, 0.804, 20.119], [3.305, 2.157, 17.723], [5.91, 4.25, 20.004], [2.065, 9.538, 19.605], [2.083, 2.55, 19.642], [9.444, 7.799, 23.732], [8.458, 0.677, 19.606], [0.379, 7.8, 22.208], [5.631, 7.798, 22.213], [3.043, 6.048, 23.308], [3.042, 2.55, 23.311], [4.192, 7.798, 23.736], [7.251, 6.066, 19.605], [3.044, 9.548, 23.31], [7.036, 2.549, 21.73], [6.999, 0.8, 23.683], [4.708, 7.952, 18.239], [1.028, 5.525, 15.766], [2.754, 9.403, 14.42], [7.727, 6.424, 12.378], [7.529, 3.462, 15.161], [8.451, 9.082, 11.654], [2.165, 4.245, 16.339], [4.989, 4.334, 16.124], [5.854, 3.882, 14.645], [5.323, 8.577, 14.997], [1.899, 2.45, 16.412], [9.15, 4.005, 14.528], [8.535, 5.284, 13.506], [3.568, 7.858, 14.975], [8.74, 2.576, 18.051], [3.457, 9.664, 18.102], [0.256, 1.37, 16.247], [2.054, 1.907, 14.726], [0.46, 1.02, 14.252], [3.237, 0.859, 19.957], [8.906, 9.75, 17.261], [5.106, 2.33, 14.077], [3.818, 7.22, 16.716], [0.841, 5.658, 11.708]]}, "structure_after_r2SCAN": {"cell_angstrom": [10.5, 10.5, 29.0], "elements": "O O O Si O Si Si Si O O O O O O Si O Si Si O O O O O O Si O Si O O Si Si Si O Si O O O Si Si O O O O O O O O Si O O O Si O Si O O O O O O Si O Si O Si O Si O Si O Si O O O O O O O Hf O O O O O O Hf Hf Hf O Hf O Hf O O Hf O O O O O O O O O O Hf O O Hf O O O O Hf O Hf Hf O O O O Hf O Hf O O Hf O O O Hf Hf O O Hf Hf Hf Hf O Hf Hf O O Hf Ti O Ga O Ga O O Ti O Ti Ti O Ti O O O O Ti O O O O O", "tags": "10100011111111100111100011000101010111110011101110101110000000100111000011211211212212221111122212121121122211221111222221211221111121222221222111111111111111111111111", "positions_angstrom": [[4.39, 6.99, 13.534], [4.009, 0.845, 5.858], [2.832, 0.918, 10.295], [4.506, 9.771, 5.973], [3.148, 3.468, 6.326], [2.521, 4.906, 6.922], [4.229, 3.8, 8.883], [9.583, 2.872, 9.277], [6.137, -0.113, 13.714], [10.286, 8.029, 15.926], [9.811, 2.302, 13.266], [10.295, 10.274, 14.55], [4.58, 6.256, 10.975], [3.256, 4.771, 12.73], [5.873, 1.34, 13.059], [4.399, 2.02, 8.218], [7.486, 9.611, 6.165], [4.203, 0.095, 10.78], [1.515, 0.1, 12.666], [3.618, 9.364, 11.66], [8.047, 9.148, 15.078], [7.993, 0.663, 6.023], [10.472, 0.589, 6.408], [8.596, 8.468, 5.75], [6.677, 8.965, 14.289], [7.229, 6.187, 10.66], [9.773, 7.464, 6.306], [3.448, 8.718, 5.262], [9.188, 4.302, 8.436], [2.455, 9.284, 12.791], [3.411, 1.947, 6.921], [4.506, 5.762, 12.507], [0.634, 7.739, 5.417], [2.069, 2.366, 10.388], [2.069, 1.305, 7.579], [1.569, 7.945, 12.578], [0.887, 4.489, 13.857], [9.515, 9.399, 15.619], [1.704, 4.447, 12.44], [8.951, 2.656, 10.76], [2.666, 6.396, 6.214], [0.243, 10.16, 8.804], [8.705, 8.851, 9.932], [3.257, 3.435, 10.104], [1.573, 2.928, 11.857], [9.349, 5.873, 6.234], [5.39, 9.94, 9.834], [0.551, 7.154, 11.618], [0.637, 7.89, 10.192], [8.902, 1.745, 8.302], [4.967, 1.165, 11.746], [9.834, 4.478, 6.947], [5.611, 4.598, 9.222], [8.736, 1.747, 12.096], [0.707, 2.606, 9.479], [1.863, 9.152, 7.102], [10.144, 7.732, 7.883], [6.03, 9.548, 5.392], [9.42, 3.087, 6.142], [0.948, 4.583, 7.096], [9.185, 1.55, 6.702], [3.348, 5.159, 8.279], [5.809, 6.126, 9.901], [7.209, 9.273, 7.728], [2.166, 7.961, 5.988], [8.878, 0.162, 12.046], [10.127, 8.686, 9.197], [7.249, 2.14, 12.638], [1.078, 0.036, 7.464], [4.611, 9.432, 7.571], [5.838, 8.989, 8.526], [5.655, 7.423, 8.914], [1.434, 2.971, 17.739], [1.388, 6.226, 17.507], [2.51, 4.628, 23.219], [6.475, 2.82, 17.724], [9.164, 8.288, 19.253], [4.949, 1.118, 23.269], [10.638, 1.171, 17.86], [9.076, 4.576, 19.577], [2.546, 2.881, 21.262], [5.955, 5.078, 12.861], [2.509, 1.127, 23.216], [7.762, 8.122, 23.22], [1.418, 1.192, 19.558], [6.387, 4.622, 21.746], [1.139, 4.624, 21.744], [9.055, 6.371, 22.844], [1.447, 4.665, 19.634], [7.974, 2.839, 19.168], [6.628, 9.964, 17.62], [2.777, 6.411, 19.027], [6.519, 6.422, 17.691], [4.952, 4.62, 23.27], [6.387, 1.12, 21.747], [10.2, 1.123, 23.272], [9.492, 7.316, 12.176], [2.548, 9.872, 21.262], [7.143, 8.111, 12.9], [10.203, 4.622, 23.269], [1.296, 9.847, 17.791], [1.441, 7.993, 19.552], [10.518, 2.875, 21.454], [2.122, 6.934, 14.889], [9.392, 6.315, 17.849], [9.053, 9.87, 22.845], [10.523, 9.876, 21.456], [5.27, 2.87, 21.456], [7.986, 9.902, 19.124], [3.887, 4.661, 18.782], [7.797, 6.373, 21.26], [10.521, 6.373, 21.45], [3.973, 8.052, 19.296], [5.552, 4.63, 17.634], [6.64, 8.17, 19.559], [10.453, 4.583, 18.117], [9.052, 2.872, 22.846], [5.272, 9.869, 21.454], [7.798, 9.867, 21.263], [7.762, 4.624, 23.216], [2.511, 8.121, 23.213], [5.329, 1.053, 18.013], [2.548, 6.369, 21.257], [10.622, 8.016, 17.876], [10.222, 4.701, 15.997], [5.272, 6.37, 21.453], [1.136, 1.126, 21.746], [6.635, 1.106, 19.632], [3.879, 2.341, 17.244], [6.604, 4.634, 19.529], [2.777, 9.84, 19.132], [2.803, 2.856, 19.174], [10.203, 8.12, 23.266], [9.17, 1.026, 19.331], [1.139, 8.121, 21.741], [6.39, 8.12, 21.746], [3.803, 6.37, 22.842], [3.802, 2.872, 22.845], [4.952, 8.12, 23.27], [7.934, 6.402, 19.186], [3.803, 9.869, 22.844], [7.795, 2.871, 21.263], [7.759, 1.121, 23.216], [5.395, 8.237, 17.743], [1.435, 5.489, 15.508], [3.138, 9.276, 14.283], [7.674, 6.246, 12.4], [7.996, 3.181, 15.136], [8.538, 8.922, 11.724], [2.762, 4.351, 15.799], [5.754, 4.705, 15.656], [6.486, 3.842, 14.301], [5.667, 8.365, 15.435], [2.483, 2.556, 15.966], [9.452, 3.884, 14.503], [8.424, 4.972, 13.521], [3.78, 7.733, 15.044], [9.392, 2.868, 17.734], [4.112, 9.932, 17.582], [0.712, 1.7, 15.856], [2.555, 1.871, 14.337], [0.815, 1.165, 13.956], [3.96, 1.141, 19.499], [9.358, 10.076, 17.148], [5.338, 2.392, 14.153], [3.917, 7.056, 16.928], [0.988, 5.584, 11.516]]}, "run_times": ["melt and quench of 2 cells with the learned potential PET-MAD, 64 runs (167 atoms): 2,525 to 5,817 s each on 4 vCPUs (AMD EPYC, Intel Xeon).", "r²SCAN relaxation, 128 runs (167 atoms): 104 to 1,191 s each on 16 vCPUs (AMD EPYC, Intel Xeon).", "HSE06 single point, 4 runs (167 atoms): 773 to 1,158 s each on 16 vCPUs (Intel Xeon)."]}